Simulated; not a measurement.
{"reaction": "MgCp(SiH3) → MgCp + SiH3", "what": "Loss of SiH3 from (cyclopentadienyl)(silyl)magnesium as a radical, in the gas", "ligands": {"Cp": "cyclopentadienyl", "SiH3": "silyl"}, "about": "Each species is calculated as one uncharged molecule in vacuum, in its lowest form found, whatever its form in a real solid, liquid or vapour. Molecules are chosen to fill series, and some have never been made.", "series": ["Loss of X from MgCpX as a radical, in the gas", "Loss of SiH3 from Mg(SiH3)Z as a radical, in the gas"], "method": {"program": "The DFT code, in Gaussian basis sets, with all electrons and scalar relativity (X2C).", "structures": "Shapes, conformers and spins were searched with the learned potential OrbMol-v2. The lowest few of each spin were then relaxed in PBE0-D3(BJ), which also gave the harmonic vibrations. That used x2c-TZVPPall on C and H, and the energies' basis on other atoms.", "energies": "Single points on those structures, each with a search for lower electronic states, in x2c-TZVPPall (quadruple zeta from K on) with added diffuse functions, and with no counterpoise correction. Open shells are unrestricted, and so is a singlet where that lowers it. Each species has the spin that is lowest in ωB97M-V, which is the main method. ωB97M(2) is a double hybrid.", "CCSD(T)": "On restricted Hartree–Fock orbitals, in x2c-TZVPPall, plus MP2's change on going to x2c-QZVPPall with added diffuse functions. Hf to Hg instead have cc-pwCVTZ-PP and cc-pwCVQZ-PP, with core potentials. The valence is correlated, with any shells just under it, and the rest is frozen. It isn't extrapolated to a complete basis.", "thermal_terms": "An ideal gas at 1 bar, of rigid rotors with PBE0-D3(BJ)'s unscaled harmonic vibrations. The entropy of modes under about 100 cm⁻¹ is damped by Grimme's formula. Only one conformer counts, so entropies and free energies of floppy molecules are rough. All the methods share these terms, and the spin–orbit shift.", "charges_and_bond_orders": "Intrinsic charges and spin populations come from the DFT code's own form of intrinsic atomic orbitals, and bond orders are Wiberg–Mayer indices in similar orbitals.", "spin_orbit_coupling": "Only degenerate radicals' first-order lowering is counted, from their PBE0 orbitals, or for a free atom from the DFT code's built-in PBE atom."}, "check_against_measurements": "This reaction counts as unchecked, as the check had too few cases like it. On 36 measured main-group bond enthalpies (nearly all to H, halogens or alkyls, and none of them to Ga or In), ωB97M-V is off by a mean of 10 kJ/mol (3.1%), and passes the marks that were set beforehand.", "check_of_the_search": "Of 139 random reactions that were searched again, with 2.5 times the effort and other random starts, 0 of 263 species and 2 of 32 saddles came out over 4 kJ/mol lower. The largest fall in a barrier was 41 kJ/mol (13%). The reaction enthalpies moved by a mean of 0.1 kJ/mol (0.04%). That leaves out 1 whose repeat hadn't ended.", "products_less_reactants": {"enthalpy_at_298_K_kJ_per_mol": {"ωB97M-V": 268.3, "PBE0-D3(BJ)": 249.5, "r²SCAN-D4": 237.8, "ωB97M(2)": 249.5, "CCSD(T)": 257.3}, "agreement": "The 5 values agree on its sign. They span 30 kJ/mol, or 11% of ωB97M-V's.", "its_parts_kJ_per_mol": {"ωB97M-V electronic energy": 275.4, "spin–orbit shift": 0.0, "PBE0-D3(BJ) zero-point energy": -7.9, "heating to 298 K": 0.8}, "PBE0-D3(BJ)_entropy_at_298_K_J_per_mol_K": 144, "ωB97M-V_Gibbs_energy_at_1_bar_kJ_per_mol": {"298 K": 225, "500 K": 194, "700 K": 163}, "D3(BJ)_dispersion's_part_of_PBE0's_value_kJ_per_mol": 6.0}, "the_broken_bond_in_PBE0-D3(BJ)": {"ligand": "SiH3", "distances_Å": {"Mg–Si": 2.556}, "bond_order": 0.72, "relaxed_force_constant_N_per_m": 101, "ligand's_intrinsic_charge_e": -0.52, "ligand's_Bader_charge_e": -0.7, "electronic_energy_to_part_the_unrelaxed_fragments_kJ_per_mol": 263, "their_relaxation_afterwards_kJ_per_mol": {"the rest": -1, "the ligand": -6}}, "ceilings_on_the_rate": {"method": "A rough ceiling, as no path was searched: the equilibrium constant, times the rate at which the two products would rejoin if every collision of hard spheres 5 Å across did so, and at most kT/h. A barrier to rejoining, a change of spin or the need to line up makes the real rate lower, perhaps by powers of ten. It's the forward rate alone, in the high-pressure limit, so a small molecule at a reactor's pressure can be far slower, and a surface far faster. The rates aren't checked against measurements, and an error of 10 kJ/mol changes one 8-fold at 300 °C. The methods share their entropies, whose error can be tenfold too, and isn't in the spread.", "200 °C": {"log10_of_the_rate_per_s": {"ωB97M-V": -12.0, "PBE0-D3(BJ)": -9.9, "r²SCAN-D4": -8.6, "ωB97M(2)": -9.9, "CCSD(T)": -10.8}, "spread_across_methods_in_powers_of_ten": 3.4, "in_ωB97M-V": {"set_by": "the products' parting", "ΔH_kJ_per_mol": 266, "log10_of_the_prefactor_of_exp(−ΔH/RT)_per_s": 17.4}}, "300 °C": {"log10_of_the_rate_per_s": {"ωB97M-V": -6.8, "PBE0-D3(BJ)": -5.1, "r²SCAN-D4": -4.0, "ωB97M(2)": -5.1, "CCSD(T)": -5.8}, "spread_across_methods_in_powers_of_ten": 2.8, "in_ωB97M-V": {"set_by": "the products' parting", "ΔH_kJ_per_mol": 265, "log10_of_the_prefactor_of_exp(−ΔH/RT)_per_s": 17.3}}, "400 °C": {"log10_of_the_rate_per_s": {"ωB97M-V": -3.2, "PBE0-D3(BJ)": -1.7, "r²SCAN-D4": -0.8, "ωB97M(2)": -1.7, "CCSD(T)": -2.3}, "spread_across_methods_in_powers_of_ten": 2.4, "in_ωB97M-V": {"set_by": "the products' parting", "ΔH_kJ_per_mol": 264, "log10_of_the_prefactor_of_exp(−ΔH/RT)_per_s": 17.3}}}, "species": [{"species": "MgCp(SiH3)", "name": "(cyclopentadienyl)(silyl)magnesium", "formula": "C5H8MgSi", "spin": "singlet", "starts_relaxed": {"by the learned potential": 24, "by DFT, until clearly higher": 1}, "in_PBE0-D3(BJ)": {"bonds_to_the_centre": [{"ligand": "Cp", "count": 1, "binds": "by 5 of its 5 possible donor atoms", "distances_Å": {"Mg–C": [2.316, 2.316, 2.316, 2.318, 2.318]}, "sum_of_those_bonds'_orders": 0.28, "ligand's_intrinsic_charge_e": -0.91}, {"ligand": "SiH3", "count": 1, "distances_Å": {"Mg–Si": 2.556}, "bond_order": 0.72, "relaxed_force_constant_N_per_m": 101, "ligand's_intrinsic_charge_e": -0.52}], "angles_degrees": {"Cp–Mg–Si": [180]}, "centre's_charge_e": {"intrinsic": 1.44, "Bader": 1.55}, "dipole_moment_D": 1.95, "highest_filled_level_eV": -6.88, "orbital_gap_eV": 6.34, "zero_point_energy_kJ_per_mol": 282.7, "entropy_at_298_K_J_per_mol_K": 368, "strongest_harmonic_infrared_bands_[cm⁻¹,km/mol]": [[481, 78], [804, 362], [851, 190], [944, 75], [2168, 319]], "atoms_Å": "Mg 0.000 0.000 0.000; C 1.969 0.284 -1.186; C 0.944 -0.014 -2.115; C -0.003 1.036 -2.073; C 0.436 1.983 -1.118; C 1.654 1.518 -0.569; H 2.847 -0.315 -0.996; H 0.904 -0.880 -2.759; H -0.892 1.113 -2.681; H -0.060 2.909 -0.868; H 2.251 2.027 0.173; Si -1.289 -1.244 1.823; H -2.345 -2.151 1.280; H -0.423 -2.108 2.682; H -1.998 -0.327 2.768"}}, {"species": "MgCp", "name": "(cyclopentadienyl)magnesium", "formula": "C5H5Mg", "spin": "doublet", "⟨S²⟩_in_ωB97M-V": 0.75, "starts_relaxed": {"by the learned potential": 24, "by DFT, until clearly higher": 1}, "in_PBE0-D3(BJ)": {"bonds_to_the_centre": [{"ligand": "Cp", "count": 1, "binds": "by 5 of its 5 possible donor atoms", "distances_Å": {"Mg–C": [2.349, 2.349, 2.351, 2.352, 2.353]}, "sum_of_those_bonds'_orders": 0.27, "ligand's_intrinsic_charge_e": -0.94}], "centre's_charge_e": {"intrinsic": 0.94, "Bader": 0.89}, "centre's_intrinsic_spin_population": 0.94, "dipole_moment_D": 0.46, "highest_filled_level_eV": -4.89, "orbital_gap_eV": 2.96, "zero_point_energy_kJ_per_mol": 219.4, "entropy_at_298_K_J_per_mol_K": 295, "strongest_harmonic_infrared_bands_[cm⁻¹,km/mol]": [[383, 48], [802, 247], [1033, 30], [1156, 8], [1470, 5]], "atoms_Å": "Mg 0.000 0.000 0.000; C -0.815 2.184 -0.316; C 0.221 2.251 0.643; C 1.426 1.867 0.013; C 1.135 1.562 -1.337; C -0.250 1.758 -1.540; H -1.852 2.436 -0.150; H 0.114 2.563 1.672; H 2.402 1.834 0.474; H 1.850 1.255 -2.087; H -0.779 1.628 -2.472"}}, {"species": "SiH3", "name": "silyl radical", "formula": "H3Si", "smiles": "[SiH3]", "spin": "doublet", "⟨S²⟩_in_ωB97M-V": 0.751}], "run_times": ["search over shapes, conformers and spins, with the learned potential OrbMol-v2, 3 runs (4 to 15 atoms): 11 to 37 s each on 4 vCPUs (AMD EPYC).", "PBE0-D3(BJ) relaxations and vibrations, in the DFT code (15 atoms): 92 s on 8 vCPUs (AMD EPYC).", "single points in four functionals, with PBE0's charges and bond orders, in the DFT code (15 atoms): 93 s on 8 vCPUs (AMD EPYC).", "PBE0-D3(BJ) relaxations and vibrations, in the DFT code, 2 runs (4 to 11 atoms): 9 to 46 s each on 4 vCPUs (AMD EPYC).", "single points in four functionals, with PBE0's charges and bond orders, in the DFT code, 2 runs (4 to 11 atoms): 11 to 67 s each on 4 vCPUs (AMD EPYC).", "CCSD(T) in a triple-zeta basis, and MP2 in a quadruple-zeta one, in the DFT code, 2 runs (11 to 15 atoms): 84 to 131 s each on 16 vCPUs (AMD EPYC).", "CCSD(T) in a triple-zeta basis, and MP2 in a quadruple-zeta one, in the DFT code (4 atoms): 4 s on 4 vCPUs (AMD EPYC).", "PBE0-D3(BJ) single points of the two unrelaxed fragments, in the DFT code (11 atoms): 8 s on 4 vCPUs (AMD EPYC)."]}